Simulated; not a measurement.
{"formula": "Ba5In9", "space_group": "Cmcm", "property": "electric field gradients and quadrupole couplings", "method": {"name": "r²SCAN", "program": "dft", "known_error": "In our tests on 74 crystals, 83 quadrupole couplings of various elements lay typically 10% from the measured ones, and within 25% four times in five, though small ones can be far off."}, "notes": ["The gradients are for atoms at rest. Vzz is the tensor's principal value of largest size. A coupling is the size of eQVzz/h, for the isotope's tabulated quadrupole moment Q (Stone, IAEA, INDC(NDS)-0833, 2021). A site's number counts its element's sites in the structure's order.", "Spin–orbit coupling is left out, which can move the gradients at and beside In. In our tests it moved some heavy elements' by next to nothing, and Bi's in Bi₂Se₃ by over half."], "caution": "Some of these results are doubtful; see the notes after them.", "values": {"sites": {"Ba1": {"Vzz_1e21_V_per_m2": 0.96, "asymmetry": 0.27, "isotope": "137Ba", "quadrupole_coupling_size_MHz": 5.49, "highest_NQR_line_MHz": 2.78}, "Ba2": {"Vzz_1e21_V_per_m2": 5.61, "asymmetry": 0.1, "isotope": "137Ba", "quadrupole_coupling_size_MHz": 32.0, "highest_NQR_line_MHz": 16.0}, "Ba3": {"Vzz_1e21_V_per_m2": 4.6, "asymmetry": 0.12, "isotope": "137Ba", "quadrupole_coupling_size_MHz": 26.3, "highest_NQR_line_MHz": 13.2}, "In1": {"Vzz_1e21_V_per_m2": 5.99, "asymmetry": 0.77, "Vzz_axis": "along c", "isotope": "115In", "quadrupole_coupling_size_MHz": 112, "highest_NQR_line_MHz": 17.7}, "In2": {"Vzz_1e21_V_per_m2": -2.38, "asymmetry": 0.76, "Vzz_axis": "along b", "isotope": "115In", "quadrupole_coupling_size_MHz": 44.5, "highest_NQR_line_MHz": 7.05}, "In3": {"Vzz_1e21_V_per_m2": 3.73, "asymmetry": 0.56, "Vzz_axis": "at 71° to its shortest bond (to In)", "isotope": "115In", "quadrupole_coupling_size_MHz": 69.7, "highest_NQR_line_MHz": 11.3}, "In4": {"Vzz_1e21_V_per_m2": -2.73, "asymmetry": 0.54, "Vzz_axis": "along c", "isotope": "115In", "quadrupole_coupling_size_MHz": 51.0, "highest_NQR_line_MHz": 8.29}, "In5": {"Vzz_1e21_V_per_m2": -2.7, "asymmetry": 0.28, "Vzz_axis": "towards a neighbouring In", "isotope": "115In", "quadrupole_coupling_size_MHz": 50.4, "highest_NQR_line_MHz": 8.35}}}, "structure": {"cell": {"a": 5.224, "b": 12.305, "c": 29.481}, "sites": [["Ba", "4c", 0, 0.1242, 0.25], ["Ba", "8f", 0, 0.1577, 0.6667], ["Ba", "8f", 0, 0.3509, 0.5418], ["In", "4c", 0, 0.4193, 0.25], ["In", "8f", 0, 0.047, 0.5475], ["In", "8f", 0, 0.131, 0.1224], ["In", "8f", 0, 0.3642, 0.0849], ["In", "8f", 0, 0.4577, 0.661]], "relaxed_in": "r²SCAN", "starting_structure": "a calculated one from the Open Quantum Materials Database"}, "ground_state": {"method": "r²SCAN", "program": "dft", "energy_above_hull_meV_per_atom": 0, "magnetic_order": "none"}, "notes_on_the_results": {"notes": ["At In2, a coarser mesh of k-points changes the gradient by 6%.", "At In3, a coarser mesh of k-points changes the gradient by 11%.", "At In4, a coarser mesh of k-points changes the gradient by 14%.", "By Löwdin's projections, In1's p orbital along the axis of Vzz holds 0.64 electrons, and the two across it 0.81 each on average; In3's p orbital along the axis of Vzz holds 0.66 electrons, and the two across it 0.72 each on average; In4's p orbital along the axis of Vzz holds 0.74 electrons, and the two across it 0.69 each on average. These counts move charge from anions to cations, so they compare only between sites with like neighbours, and to about 0.03 electron. In our tests an imbalance of under 0.2 electron followed the gradient poorly.", "At Ba1, Ba2 and Ba3, a coarser mesh of k-points may change the gradient by up to a quarter, or by 0.04 × 10²¹ V/m² where it is small."]}, "run_times": {"this_property": ["r²SCAN single point with electric field gradients, 2 runs (28 atoms): 27 s (120 k-points) and 44 s (80 k-points) on 16 vCPUs.", "r²SCAN single point (28 atoms, 96 k-points): 1.7 min on 16 vCPUs (Intel Xeon).", "Together these used 46 vCPU-minutes."]}}